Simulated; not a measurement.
{"formula": "EuBiV2O8", "space_group": "I-4m2", "property": "effective masses", "method": {"name": "r²SCAN without spin–orbit coupling or phonons, as the bare bands' conductivity masses, averaged over each edge's carriers at 300 K", "program": "The DFT code and BoltzTraP2 26.3.1"}, "notes": ["A carrier's mass is the harmonic mean over directions.", "The distance to the next band is the least at one k-point, among the states within 0.1 eV of the edge.", "The masses are averaged over magnetic domains.", "Spin–orbit coupling on its heavy atoms can change the masses markedly.", "The moments are held in their order, which a real crystal may have lost at 300 K. Another order, even of nearly the same energy, can halve or double a heavy mass.", "Values are capped at 50 mₑ. A heavier mass is only rough, and the interpolation's noise can make it far too light.", "The remaining notes are on the crystal's structure and ground state.", "r²SCAN puts Eu's filled 4f levels too high, which narrows the gap of a compound of divalent Eu or closes it, and its volume can be 5% too small. It also binds trivalent Eu too weakly, by about 0.6 eV for each Eu atom beyond its usual error, in our test against measurement.", "Beside the open 4f shell of trivalent Ce, Eu or Yb, the gap in r²SCAN usually opens at the 4f levels, and was 4 to 8 times too narrow in our tests on five oxides.", "r²SCAN can choose the wrong magnetic order, or give one to a crystal that really has none."], "caution": "Some of these results are doubtful; see the notes after them.", "structure": {"cell": {"a": 7.284, "c": 6.401}, "sites": [["Eu", "2a", 0, 0, 0], ["Bi", "2c", 0, 0.5, 0.25], ["V", "2b", 0, 0, 0.5], ["V", "2d", 0, 0.5, 0.75], ["O", "8i", 0.1799, 0, 0.6714], ["O", "8i", 0.3185, 0, 0.0798]], "relaxed_in": "r²SCAN", "starting_structure": "a calculated one from the Materials Project"}, "values": {"electron_mass_mₑ": 44, "electron_masses_by_direction_mₑ": {"in the ab plane": "over 50", "along c": 16}, "electron_density_of_states_mass_mₑ": 22, "effective_density_of_conduction_states_at_300_K_per_cm3": 2.5e+21, "distance_to_the_next_conduction_band_of_its_spin_eV": 2.74, "hole_mass_mₑ": 1.8, "hole_masses_by_direction_mₑ": {"in the ab plane": 2.6, "along c": 1.1}, "hole_density_of_states_mass_mₑ": 2.8, "effective_density_of_valence_states_at_300_K_per_cm3": 1.2e+20, "distance_to_the_next_valence_band_of_its_spin_eV": 0.12}, "ground_state": {"method": "r²SCAN", "program": "dft", "energy_above_hull_meV_per_atom": 2, "magnetic_order": "antiferromagnetic", "kind_of_order_is_decided_in_this_method": false}, "notes_on_the_results": {"notes": ["Electrons: 580 mₑ in the ab plane and 15.5 along c, with a harmonic mean of 44.1. Their density-of-states mass, with all bands and valleys, is 21.7 mₑ. At the edge's own wavevector, the next band of its spin lies 2.97 eV higher. Among the states within 0.1 eV of the edge, that vertical distance falls to about 2.74 eV.", "The gap of these bands, 0.42 eV, is well under HSE06's, 2.84, so their edges may be other states than the real ones, or have other shapes.", "The magnetic cell is twice as large as the crystal's primitive cell. That folds the bands, so the next band can be the same one, brought from another wavevector.", "The remaining notes are on the crystal's structure and ground state.", "Its Eu has a moment of about 6 μB, which marks it as trivalent, or nearly so. The real trivalent ion has no moment in its ground state, since its orbital moment, which is left out here, cancels its spin. r²SCAN also puts its one empty majority-spin 4f level at or just above the Fermi level, which closes any real gap or makes it far too narrow.", "The magnetic order is undecided, since the states that were compared may fill their orbitals differently."], "on_the_method": {"known_error": "We have no test on magnets or on bands as narrow as its electrons', whose masses depend strongly on the functional, and whose real carriers often hop as small polarons."}}, "run_times": {"this_property": ["r²SCAN single point with band energies, 7 runs (24 atoms, 108 k-points, spin-polarised): from 34 s (bands at 1 k-point) to 4.4 min (bands at 320 k-points) on 16 vCPUs (Intel Xeon), summing to 14 min.", "BoltzTraP2, band interpolation and Boltzmann transport (24 atoms, 12 bands, 387 irreducible k-points): 13 s on 4 vCPUs (AMD EPYC).", "Together these used 3.8 vCPU-hours."]}}